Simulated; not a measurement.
{"formula": "TlBa2Cu2CmO7", "space_group": "Pmm2", "property": "refractive index and optical absorption", "method": {"name": "r²SCAN by independent particles, moved to HSE06's gap, without excitons, local fields, phonons or spin–orbit coupling", "program": "dft", "known_error": "In our test on PbTe, whose gap spin–orbit coupling nearly closes, this method falsely made it a solar cell of 28% efficiency."}, "notes": ["Spin–orbit coupling, which is left out, may change the gap and this spectrum.", "The onsets share the error of HSE06's gap. We have no test on such magnets, and in our tests on four magnetic dioxides of actinides HSE06 missed the measured gap by 0.3 eV on average.", "The remaining notes are on the crystal's structure and ground state.", "Nearly all the compounds of Cm from which the hull is built are copies of like elements' compounds, so a missing competing phase is likelier than usual.", "With spin–orbit coupling a gap in r²SCAN is usually too narrow, so it needn't be nearer the real one than the gap without.", "r²SCAN can choose the wrong magnetic order, or give one to a crystal that really has none."], "caution": "Some of these results are doubtful; see the notes after them.", "structure": {"cell": {"a": 3.877, "b": 12.63, "c": 3.901}, "sites": [["Tl", "1a", 0, 0, 0], ["Ba", "2h", 0.5, 0.2055, 0.4411], ["Cu", "2g", 0, 0.3675, 0.941], ["Cm", "1d", 0.5, 0.5, 0.4415], ["O", "1c", 0.5, 0, 0.3335], ["O", "2g", 0, 0.1655, 0.9253], ["O", "2g", 0, 0.3805, 0.441], ["O", "2h", 0.5, 0.3811, 0.9423]], "relaxed_in": "r²SCAN", "starting_structure": "a guess, made by putting other elements into another crystal's structure, with its cell estimated from like compounds, by learned potentials and a fit to DFT's volumes"}, "values": {"refractive_index_at_long_wavelengths": 2.37, "electronic_permittivity": 5.62, "refractive_index_at_589_nm": 2.66, "refractive_index_at_589_nm_by_polarisation": {"along a": 2.8, "along b": 2.34, "along c": 2.81}, "birefringence_at_long_wavelengths": 0.21, "birefringence_at_589_nm": 0.47, "abbe_number": null, "onset_of_direct_absorption_at_1_per_μm_eV": 2.19, "onset_above_band_gap_eV": 0.02, "onset_of_direct_absorption_at_10_per_μm_eV": 2.75, "direct_absorption_at_589_nm_per_μm": 0, "efficiency_of_an_ideal_solar_cell_0.5_μm_thick_by_direct_absorption_percent": 16.5}, "ground_state": {"method": "r²SCAN", "program": "dft", "energy_above_hull_meV_per_atom": 0, "magnetic_order": "antiferromagnetic"}, "notes_on_the_results": {"notes": ["Spin–orbit coupling takes much of r²SCAN's gap, so this spectrum, which lacks it, may be far from the real one.", "Every transition is moved up by 1.74 eV, which makes the least direct gap 2.17 eV, as in HSE06. That is also its band gap.", "The transition across r²SCAN's least direct gap is weak: its Kane energy 2|p|²/m is 0.03 eV, as a mean over polarisations (0.05 along a, 0.00 along b and 0.05 along c). That is summed over the 2 transitions within about 0.03 eV of the lowest. No transition at that point up to 3.0 eV higher has a mean Kane energy of 1 eV.", "Some polarisation reaches 1 per μm at 2.18 eV, and at 2.66 eV all of them do, a spread of 0.49 eV. By axis, it is first reached at 2.18 eV along a, 2.66 eV along b and 2.18 eV along c. In between, the strongest absorption falls back to 1.5 per μm, at 2.35 eV.", "Up to 9 eV, the mean ε₂, smoothed by 0.1 eV, has peaks of 6.0 at 2.9 eV, 6.3 at 3.3 eV and 3.8 at 5.2 eV.", "The mean index rises by 0.4063 from 656 to 486 nm, for an Abbe number of 4.1, which doesn't count, since the crystal absorbs at or near those wavelengths.", "Sunlight (AM1.5G) offers 11.1 mA/cm² above the band gap of 2.17 eV, of which a film 500 nm thick on a mirror, with no reflection at its front, absorbs 9.6. With only the radiative loss of a perfect absorber with that gap, a film's efficiency would be 16.5%. That is as uncertain as the absorption near the edge.", "The shift exceeds the gap that it corrects, so the strength of the absorption near the edge is uncertain. Where that absorption is strong, the index is uncertain too, even at long wavelengths. In a magnet one shift for all transitions is crude, and those within an ion's own shell, which colour many such crystals, are missing. With Tl and Cm, spin–orbit coupling could lower the edge by anything from almost nothing to about 1.2 eV, and no value from this spectrum is corrected for that. If p, d or f levels of Tl and Cm form a band edge, spin–orbit coupling mixes them, which can brighten a weak or forbidden transition, though not one that parity forbids, and can shrink the spread between polarisations. r²SCAN misplaces the f levels of Cm, so the transitions from or to them are unreliable.", "The remaining notes are on the crystal's structure and ground state.", "Without a U, the gap in r²SCAN of a compound with moments on an open d shell can be several times too narrow."]}, "run_times": {"this_property": ["HSE06 single point with band energies (26 atoms, 16 k-points, bands at 4 k-points, spin-polarised): 5.4 min on 16 vCPUs (AMD EPYC).", "r²SCAN single point with independent-particle optics, 2 runs (26 atoms, 100 k-points, spin-polarised): 4.9 min (1 k-point for the optics, 75 empty bands) and 53 min (125 empty bands, k·p interpolation between the k-points) on 16 vCPUs.", "Together these used 17 vCPU-hours."]}}